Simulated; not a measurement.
{"formula": "LiCaP", "space_group": "Pnma", "property": "band gap", "method": {"name": "HSE06, without phonons or spin–orbit coupling, but for the values that name the coupling", "program": "dft", "known_error": "In our tests on 150 semiconductors to which it gave 1 to 4 eV, HSE06 missed the measured gap by 0.3 eV on average, and was up to about 1 eV too narrow in ionic ones."}, "caution": "The crystal's structure or ground state is in some doubt; see the notes after the results.", "values": {"band_gap_eV": 2.03, "gap_type": "direct", "valence_top_at": "Γ", "conduction_bottom_at": "Γ", "least_direct_gap_eV": 2.03, "band_gap_with_spin_orbit_eV": 2.02}, "structure": {"cell": {"a": 7.057, "b": 4.191, "c": 7.711}, "sites": [["Li", "4c", 0.1465, 0.25, 0.0677], ["Ca", "4c", 0.0151, 0.25, 0.6967], ["P", "4c", 0.2688, 0.25, 0.3971]], "relaxed_in": "r²SCAN", "starting_structure": "a calculated one from the Materials Project"}, "ground_state": {"method": "r²SCAN", "program": "dft", "energy_above_hull_meV_per_atom": 0, "band_gap_eV": 1.66, "magnetic_order": "none"}, "notes_on_the_results": {"notes": ["The gap with spin–orbit coupling is HSE06's, less the 0.01 eV that the coupling takes from the gap in r²SCAN on this structure.", "The remaining notes are on the crystal's structure and ground state.", "Only estimates put some other structures of this formula higher, so one may still be lower. They rest partly on a stored DFT result in the DFT code's r²SCAN+rVV10, shifted by a fit to the scale of the DFT code's r²SCAN, and partly on a structure that a learned potential relaxed, and DFT didn't."]}, "run_times": {"this_property": ["HSE06 single point with band energies (12 atoms, 54 k-points, bands at 6 k-points): 13 s on 16 vCPUs (AMD EPYC).", "r²SCAN+SOC single point with band energies (12 atoms, 54 k-points, with a search for the band edges over many further k-points): 10 s on 16 vCPUs (Intel Xeon).", "Together these used 6.1 vCPU-minutes.", "Of these, the runs added for a study of the band edges with spin–orbit coupling (methods run: r²SCAN+SOC) used 2.7 vCPU-minutes.", "A calculation may also rest on runs that weren't added for it."]}}